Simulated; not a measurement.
{"formula": "NaBa3Gd3Si6O20", "space_group": "Ama2", "property": "orbital make-up of the electronic states", "method": {"name": "r²SCAN, with Löwdin's projections of the states", "program": "our DFT code", "known_error": "In our tests on 61 crystals, our DFT code and VASP agreed within 0.05 eV on a centre and 1 point on a share nine times in ten, but another choice of orbitals often changes a share by 10 to 60% of itself, and typically moves a centre by 0.1 eV, or by 0.3 for an early metal's d and 0.7 for a metal's p."}, "notes": ["Our DFT code projects the states on free atoms' orbitals, made orthogonal by Löwdin's method, and our own script averages over energy, so counts and shares are approximate.", "A shell's centre is the mean energy of the middle 80% of its filled states, over all its element's atoms, and its marks are the means around their 10% and 90% points. Its count includes its share of the bonds, so a formally empty shell has one too.", "What a shell has below the lowest energy that is counted, as in the 2s bands of N, O and F, is left out, so its count can be short.", "r²SCAN puts Gd's filled 4f states about 3 eV too high, and its empty ones too low.", "Energies are from the valence-band top, and states are counted down to −12 eV, or −17 for Ba 5p. A shell may have gaps between its marks, so its centre is a mean and needn't be a level. Weight in a distant band can pull a mark far out, and the centre too.", "The shares of the highest filled and the lowest empty state are means over any states that are degenerate with them. Those within 0.3 eV can differ, since a flatter band nearby can outweigh that state.", "The rest of the states lies in shells that aren't named, such as most elements' outer s, or in no orbital, as between the atoms. Most metals' empty p shells aren't projected on, so their neighbours' counts and shares take in part of that weight.", "The empty d shell of Ba is projected on for the shares, and not for the counts.", "The d shells of Ba and Gd are wide enough to take in part of the neighbours' states, so their weight in the filled states can be too high.", "These states are calculated without spin–orbit coupling, which would split Ba 5p and Gd 4f.", "The remaining notes are on the crystal's structure and ground state.", "The gap in r²SCAN is typically 20 to 30% too narrow, by our tests.", "r²SCAN can choose the wrong magnetic order, or give one to a crystal that really has none."], "caution": "The crystal's structure or ground state is in some doubt; see the notes after the results.", "structure": {"cell": {"a": 14.76, "b": 23.902, "c": 5.546}, "sites": [["Na", "4b", 0.25, 0.1116, 0], ["Ba", "4b", 0.25, 0.4185, 0.0719], ["Ba", "8c", 0.1135, 0.2565, 0.0719], ["Gd", "4a", 0, 0, 0.6474], ["Gd", "8c", 0.0311, 0.3899, 0.6462], ["Si", "4b", 0.25, 0.189, 0.5502], ["Si", "4b", 0.25, 0.3198, 0.6028], ["Si", "8c", 0.057, 0.1506, 0.6069], ["Si", "8c", 0.1397, 0.4999, 0.5828], ["O", "4b", 0.25, 0.0137, 0.0848], ["O", "4b", 0.25, 0.1894, 0.2647], ["O", "4b", 0.25, 0.2513, 0.6787], ["O", "4b", 0.25, 0.3229, 0.3136], ["O", "8c", 0.001, 0.1718, 0.8401], ["O", "8c", 0.0319, 0.1889, 0.3744], ["O", "8c", 0.0336, 0.0882, 0.517], ["O", "8c", 0.0858, 0.0549, -0.0032], ["O", "8c", 0.1085, 0.4738, 0.8393], ["O", "8c", 0.1163, 0.4516, 0.3823], ["O", "8c", 0.162, 0.3452, 0.7413], ["O", "8c", 0.165, 0.157, 0.6803]], "relaxed_in": "r²SCAN", "starting_structure": "a calculated one from the Materials Project"}, "values": {"filled_shells": {"Ba 5p": {"electrons_per_atom": 5.9, "centre_eV": -10.03, "lower_mark_eV": -10.2, "upper_mark_eV": -9.0}, "Gd 5d": {"electrons_per_atom": 1.1, "centre_eV": -2.42, "lower_mark_eV": -4.4, "upper_mark_eV": -0.7}, "Gd 4f": {"electrons_per_atom": 7.1, "centre_eV": -1.79, "lower_mark_eV": -2.2, "upper_mark_eV": -1.1}, "Si 3p": {"electrons_per_atom": 0.9, "centre_eV": -3.78, "lower_mark_eV": -6.6, "upper_mark_eV": -1.7}, "O 2p": {"electrons_per_atom": 5.1, "centre_eV": -2.07, "lower_mark_eV": -5.0, "upper_mark_eV": -0.4}}, "shares_within_0.3_eV_of_the_valence_band_top_percent": {"O 2p": 90, "Gd 4f": 5, "Gd 5d": 1, "Ba 5d": 1, "the rest": 2}, "shares_within_0.3_eV_of_the_conduction_band_bottom_percent": {"Gd 4f": 97, "Gd 5d": 1, "O 2p": 1, "the rest": 1}, "shares_of_the_highest_filled_state_percent": {"O 2p": 93, "Gd 4f": 3, "Ba 5d": 1, "Gd 5d": 1, "the rest": 2}, "shares_of_the_lowest_empty_state_percent": {"Gd 4f": 97, "Gd 5d": 1, "the rest": 1}}, "ground_state": {"method": "r²SCAN", "program": "our DFT code", "energy_above_hull_meV_per_atom": 0, "magnetic_order": "antiferromagnetic", "kind_of_order_is_decided_in_this_method": false}, "notes_on_the_results": {"notes": ["The highest energy at which Ba 5p holds most of the states is −9.85 eV, and the next band begins 1.55 eV above that.", "The remaining notes are on the crystal's structure and ground state.", "The magnetic order is undecided, since the lowest states are too close to rank with confidence."]}, "run_times": {"this_property": ["Our DFT code, r²SCAN single point with density of states, 2 runs (66 atoms, 75 k-points, 400-point k-mesh for the density of states, spin-polarised): 39 to 43 min each on 16 vCPUs (AMD EPYC).", "Of these, the runs added for the analysis of the shells (methods run: r²SCAN) used 12 vCPU-hours.", "Of these, the runs added for the analysis of the band edges (methods run: r²SCAN) used 10 vCPU-hours.", "A calculation may also rest on runs that weren't added for it."]}}